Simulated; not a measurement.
{"material": "amorphous SiO₂/largely crystalline HfO₂ with an oxide layer of 75% Ca and 25% Sr", "family": "dipole layers between amorphous silica and largely crystalline hafnia", "design": {"dopant": "Sr", "codopant": "Ca", "share": 75}, "added_cations_1e14_per_cm2": {"Ca": 5.44, "Sr": 1.81}, "method": "Learned potentials made this structure. NEP89 quenched the two films, and PET-MAD relaxed them, and then, with every mass set to 25 u, melted the middle of the stack at 5000 K, held it at 3200 K for 4.5 ps, cooled it to 1400 K in 9 ps and then to 100 K, and relaxed it. r²SCAN at 500 eV (PAW, Γ point, dipole correction) then relaxed it for up to 12 steps, towards 0.12 eV/Å. Atoms tagged 0 stayed where the potentials put them, and those tagged 2 moved as one body. The undoped stacks' and crystalline oxides' values were calculated beforehand in the DFT code, with the same PAW files. A threshold shift is the vacuum step of a blank, which is the same stack with a layer of HfO₂, less this stack's.", "check_against_measurements": "This method missed its check: for six elements, differences between mean shifts were 0.32 V off, where 0.25 was allowed and predicting no change gives 0.44. That supports a large change's direction, and not its size. The other quantities are unchecked. No measured shift was compared for Ca. Measured with Sr alone, in other stacks: the most negative of five caps of unknown dose (Kirsch et al., Applied Physics Letters, 2008), whose shifts were 0.25 to 0.6 V in size (Sivasubramani et al., VLSI Symposium 2007).", "limits": "There is no silicon channel, gate metal or fixed charge, and the layer was put at the interface by hand. The potentials have no explicit long-range electrostatics. PET-MAD's energies favour large dipoles more than r²SCAN's do, so it probably exaggerates differences between layers. The slab's free faces can set its gap. The melt's height is fixed by an assumed volume for each oxide, which the added thickness mostly repeats.", "note": "This is one small glass. Its step scatters from glass to glass by 0.6 to 1.2 V, depending on the layer, so only the mean of many is a prediction. A state's shares are as the DFT code divides it among the atoms, and another division would give other shares.", "zero_of_the_shifts": "The blank only adds HfO₂ to HfO₂, which should shift nothing, yet its vacuum step lies 0.26 ± 0.05 V from that of the stack with no layer, for an unknown cause. So the zero of these shifts is unsure by about that much, and those from the blank were mostly more negative than the measured ones.", "threshold_shift_of_all_cells_V": {"mean": -0.994, "standard_error": 0.088, "cells": 128, "mean_from_the_stack_with_no_layer": -0.729}, "r2SCAN": {"vacuum_step_hafnia_less_silica_eV": 0.157, "slab_gap_eV": 3.622, "highest_filled_state_shares": {"O": 0.92, "Si": 0.01, "Hf": 0.04, "Sr": 0.02, "Ca": 0.01}, "lowest_empty_state_shares": {"O": 0.66, "Si": 0.28, "Hf": 0.0, "Sr": 0.01, "Ca": 0.05}, "threshold_shift_V": -1.784, "largest_force_left_eV_per_angstrom": 0.481, "dopants": {"Ca": {"effective_coordination_number": 4.64, "oxygen_bond_angstrom": 2.357, "share_of_its_oxygens_on_Si": 0.36, "share_of_its_oxygens_on_Hf": 0.72}, "Sr": {"effective_coordination_number": 5.42, "oxygen_bond_angstrom": 2.544, "share_of_its_oxygens_on_Si": 0.5, "share_of_its_oxygens_on_Hf": 0.67}}, "Si_O_Si_bridges": 43, "oxygens_on_one_Si": 10, "O_O_bonds": 0}, "structure_from_the_learned_potentials": {"cell_angstrom": [10.5, 10.5, 29.0], "elements": "O O O Si O Si Si Si O O O O O O Si O Si Si O O O O O O Si O Si O O Si Si Si O Si O O O Si Si O O O O O O O O Si O O O Si O Si O O O O O O Si O Si O Si O Si O Si O Si O O O O O O O Hf O O O O O O Hf Hf Hf O Hf O Hf O O Hf O O O O O O O O O O Hf O O Hf O O O O Hf O Hf Hf O O O O Hf O Hf O O Hf O O O Hf Hf O O Hf Hf Hf Hf O Hf Hf O O Hf Sr Ca Sr Ca O O O O O O O Ca O Ca Ca Ca", "tags": "1010001111111110011110001100010101011111001110111010111000000010011100001121121121221222111112221212112112221122111122222121122111112122222122211111111111111111", "positions_angstrom": [[6.478, 7.325, 11.578], [4.009, 0.845, 5.869], [8.983, 4.355, 11.158], [4.506, 9.771, 5.984], [3.148, 3.468, 6.337], [2.521, 4.906, 6.933], [3.621, 4.905, 9.876], [9.768, 0.907, 9.468], [5.333, 9.8, 12.573], [1.85, 7.731, 9.388], [9.565, 2.713, 13.065], [0.331, 10.493, 11.65], [2.727, 5.867, 10.864], [8.629, 9.298, 12.58], [4.476, 0.748, 12.527], [4.399, 2.02, 8.229], [7.486, 9.611, 6.176], [3.627, 1.816, 9.836], [1.802, 4.068, 15.741], [2.498, 0.632, 10.139], [8.692, 10.46, 10.214], [7.993, 0.663, 6.034], [10.472, 0.589, 6.419], [8.596, 8.468, 5.761], [5.25, 8.167, 12.292], [7.726, 6.063, 9.704], [9.773, 7.464, 6.317], [3.448, 8.718, 5.273], [9.188, 4.302, 8.447], [5.43, 6.782, 15.199], [3.411, 1.947, 6.932], [9.069, 5.179, 9.791], [0.634, 7.739, 5.428], [9.066, 2.788, 11.552], [2.069, 1.305, 7.59], [4.465, 7.346, 16.402], [1.974, 8.666, 11.697], [9.509, 9.549, 11.32], [2.668, 7.506, 10.781], [10.155, 2.144, 10.444], [2.666, 6.396, 6.225], [0.243, 10.16, 8.814], [10.48, 5.955, 9.783], [3.18, 3.35, 10.152], [7.651, 2.07, 11.489], [9.349, 5.873, 6.244], [5.827, 9.89, 9.821], [1.928, 10.296, 11.495], [4.178, 7.928, 11.098], [8.902, 1.745, 8.313], [4.728, 1.491, 11.018], [9.834, 4.478, 6.958], [5.196, 5.234, 10.221], [9.619, 2.707, 14.692], [9.959, 8.219, 10.559], [1.863, 9.152, 7.113], [10.144, 7.732, 7.894], [6.03, 9.548, 5.403], [9.42, 3.087, 6.153], [0.948, 4.583, 7.107], [9.185, 1.55, 6.712], [3.348, 5.159, 8.29], [6.238, 6.521, 10.135], [7.209, 9.273, 7.738], [2.166, 7.961, 5.999], [5.0, 1.669, 13.702], [0.239, 7.482, 9.36], [8.326, 1.907, 15.302], [1.078, 0.036, 7.474], [4.611, 9.432, 7.582], [5.838, 8.989, 8.536], [5.655, 7.423, 8.925], [0.392, 4.555, 20.091], [0.319, 7.082, 14.904], [1.736, 4.283, 23.675], [4.957, 7.484, 13.737], [5.756, 7.746, 20.147], [4.175, 0.774, 23.724], [10.405, 2.633, 19.358], [5.558, 3.655, 19.749], [1.771, 2.537, 21.718], [4.008, 2.811, 17.085], [1.735, 0.783, 23.671], [6.987, 7.778, 23.675], [8.253, 9.563, 15.444], [5.612, 4.278, 22.201], [0.364, 4.28, 22.199], [8.28, 6.026, 23.299], [6.59, 6.502, 17.974], [7.018, 2.305, 19.453], [6.813, 1.873, 17.513], [1.692, 6.195, 19.502], [7.043, 7.138, 15.368], [4.177, 4.276, 23.725], [5.612, 0.776, 22.202], [9.425, 0.779, 23.727], [3.441, 1.188, 19.325], [1.773, 9.528, 21.717], [4.557, 9.263, 18.566], [9.428, 4.278, 23.725], [9.688, 9.329, 17.387], [0.263, 7.67, 20.105], [9.744, 2.531, 21.909], [8.305, 8.248, 19.237], [6.827, 9.645, 17.494], [8.279, 9.526, 23.3], [9.749, 9.531, 21.911], [4.496, 2.526, 21.912], [8.41, 0.56, 16.928], [1.474, 9.591, 18.605], [7.022, 6.029, 21.716], [9.747, 6.029, 21.906], [3.045, 7.667, 19.761], [2.98, 9.774, 19.774], [10.163, 1.74, 17.523], [6.63, 9.469, 19.513], [8.278, 2.528, 23.302], [4.497, 9.525, 21.909], [7.023, 9.523, 21.718], [6.987, 4.28, 23.672], [1.737, 7.777, 23.669], [0.372, 5.579, 16.098], [1.773, 6.025, 21.713], [8.016, 7.967, 17.076], [1.648, 3.091, 18.459], [4.497, 6.026, 21.909], [0.361, 0.782, 22.202], [5.865, 0.729, 20.136], [8.575, 3.557, 19.202], [3.517, 5.311, 18.918], [10.055, 9.498, 19.35], [3.68, 3.177, 18.94], [9.429, 7.776, 23.722], [2.635, 0.567, 16.253], [0.364, 7.777, 22.197], [5.615, 7.776, 22.202], [3.028, 6.025, 23.297], [3.027, 2.528, 23.3], [4.177, 7.775, 23.726], [4.678, 7.053, 18.49], [3.028, 9.525, 23.299], [7.021, 2.527, 21.719], [6.984, 0.777, 23.672], [1.564, 2.16, 16.582], [1.573, 8.83, 16.324], [8.418, 5.981, 19.705], [7.38, 0.605, 13.561], [3.994, 3.544, 14.964], [9.46, 4.213, 15.301], [5.439, 5.162, 15.154], [0.427, 1.84, 14.981], [2.88, 0.422, 12.644], [8.365, 0.454, 19.208], [9.12, 6.201, 17.139], [1.337, 6.53, 17.58], [8.848, 7.75, 14.053], [0.299, 0.808, 20.157], [4.714, 0.595, 17.172], [7.419, 4.719, 16.499], [6.717, 1.288, 9.678]]}, "structure_after_r2SCAN": {"cell_angstrom": [10.5, 10.5, 29.0], "elements": "O O O Si O Si Si Si O O O O O O Si O Si Si O O O O O O Si O Si O O Si Si Si O Si O O O Si Si O O O O O O O O Si O O O Si O Si O O O O O O Si O Si O Si O Si O Si O Si O O O O O O O Hf O O O O O O Hf Hf Hf O Hf O Hf O O Hf O O O O O O O O O O Hf O O Hf O O O O Hf O Hf Hf O O O O Hf O Hf O O Hf O O O Hf Hf O O Hf Hf Hf Hf O Hf Hf O O Hf Sr Ca Sr Ca O O O O O O O Ca O Ca Ca Ca", "tags": "1010001111111110011110001100010101011111001110111010111000000010011100001121121121221222111112221212112112221122111122222121122111112122222122211111111111111111", "positions_angstrom": [[6.533, 7.324, 11.516], [4.009, 0.845, 5.869], [8.865, 4.253, 11.085], [4.506, 9.771, 5.984], [3.148, 3.468, 6.337], [2.521, 4.906, 6.933], [3.646, 4.907, 9.875], [9.799, 0.912, 9.457], [5.483, 9.826, 12.527], [1.887, 7.693, 9.381], [10.148, 2.993, 12.931], [0.406, 10.518, 11.695], [2.777, 5.877, 10.874], [8.755, 9.171, 12.608], [4.616, 0.763, 12.552], [4.399, 2.02, 8.229], [7.486, 9.611, 6.176], [3.693, 1.825, 9.844], [2.472, 4.127, 15.551], [2.564, 0.649, 10.163], [8.758, 10.459, 10.249], [7.993, 0.663, 6.034], [10.472, 0.589, 6.419], [8.596, 8.468, 5.761], [5.363, 8.186, 12.278], [7.744, 6.07, 9.645], [9.773, 7.464, 6.317], [3.448, 8.718, 5.273], [9.188, 4.302, 8.447], [5.879, 7.002, 15.166], [3.411, 1.947, 6.932], [9.058, 5.159, 9.793], [0.634, 7.739, 5.428], [9.303, 2.778, 11.614], [2.069, 1.305, 7.59], [4.916, 7.494, 16.413], [2.001, 8.683, 11.675], [9.593, 9.55, 11.354], [2.717, 7.517, 10.791], [10.262, 2.148, 10.382], [2.666, 6.396, 6.225], [0.243, 10.16, 8.814], [10.469, 5.943, 9.82], [3.223, 3.354, 10.16], [7.993, 1.905, 11.821], [9.349, 5.873, 6.244], [5.851, 9.916, 9.802], [2.01, 10.322, 11.527], [4.219, 7.946, 11.144], [8.902, 1.745, 8.313], [4.799, 1.539, 11.04], [9.834, 4.478, 6.958], [5.23, 5.22, 10.194], [10.167, 2.764, 14.547], [10.034, 8.25, 10.535], [1.863, 9.152, 7.113], [10.144, 7.732, 7.894], [6.03, 9.548, 5.403], [9.42, 3.087, 6.153], [0.948, 4.583, 7.107], [9.185, 1.55, 6.712], [3.348, 5.159, 8.29], [6.265, 6.513, 10.111], [7.209, 9.273, 7.738], [2.166, 7.961, 5.999], [5.228, 1.672, 13.688], [0.27, 7.459, 9.358], [8.863, 1.944, 15.079], [1.078, 0.036, 7.474], [4.611, 9.432, 7.582], [5.838, 8.989, 8.536], [5.655, 7.423, 8.925], [1.17, 4.681, 20.008], [1.253, 7.113, 14.611], [2.473, 4.44, 23.583], [5.128, 7.542, 13.743], [6.503, 7.882, 20.053], [4.912, 0.931, 23.633], [11.137, 2.793, 19.27], [6.264, 3.835, 19.668], [2.508, 2.694, 21.626], [4.832, 3.024, 17.02], [2.472, 0.94, 23.579], [7.725, 7.935, 23.584], [8.99, 9.688, 15.384], [6.35, 4.435, 22.11], [1.101, 4.437, 22.107], [9.018, 6.184, 23.207], [7.266, 6.668, 17.806], [7.755, 2.507, 19.376], [7.592, 2.162, 17.426], [2.344, 6.335, 19.401], [7.359, 7.685, 15.195], [4.915, 4.433, 23.634], [6.349, 0.933, 22.111], [10.162, 0.936, 23.635], [4.155, 1.34, 19.202], [2.51, 9.685, 21.625], [5.272, 9.418, 18.53], [10.165, 4.435, 23.633], [10.367, 9.541, 17.302], [0.932, 7.816, 20.005], [10.481, 2.688, 21.817], [8.977, 8.414, 19.068], [7.478, 9.959, 17.398], [9.016, 9.683, 23.209], [10.486, 9.688, 21.82], [5.233, 2.683, 21.82], [9.113, 0.75, 16.834], [2.176, 9.71, 18.501], [7.76, 6.186, 21.624], [10.484, 6.186, 21.814], [3.711, 7.823, 19.65], [3.656, 9.942, 19.695], [10.794, 1.924, 17.427], [7.325, 9.66, 19.431], [9.015, 2.685, 23.21], [5.234, 9.682, 21.817], [7.761, 9.68, 21.626], [7.724, 4.437, 23.58], [2.474, 7.934, 23.577], [1.059, 5.666, 15.844], [2.511, 6.182, 21.621], [8.576, 8.205, 16.921], [2.345, 3.193, 18.289], [5.235, 6.183, 21.817], [1.099, 0.939, 22.11], [6.581, 0.922, 20.036], [9.316, 3.779, 19.15], [4.169, 5.469, 18.814], [10.749, 9.661, 19.237], [4.376, 3.346, 18.837], [10.166, 7.934, 23.63], [3.292, 0.724, 16.18], [1.102, 7.934, 22.105], [6.353, 7.933, 22.11], [3.766, 6.182, 23.206], [3.764, 2.685, 23.208], [4.914, 7.932, 23.634], [5.345, 7.203, 18.462], [3.766, 9.682, 23.208], [7.758, 2.684, 21.627], [7.722, 0.934, 23.58], [2.143, 2.262, 16.413], [2.343, 8.886, 16.236], [9.06, 6.205, 19.712], [7.562, 0.387, 13.777], [4.642, 3.718, 14.899], [10.101, 4.229, 15.273], [6.08, 5.388, 15.138], [0.965, 1.871, 14.845], [3.026, 0.384, 12.661], [9.067, 0.636, 19.149], [9.673, 6.596, 16.372], [1.788, 6.516, 17.492], [9.582, 7.811, 14.148], [1.043, 0.959, 20.051], [5.371, 0.789, 17.173], [8.009, 4.836, 16.431], [6.84, 1.263, 9.984]]}, "run_times": ["melt and quench of 2 cells with the learned potential PET-MAD, 64 runs (160 atoms): 1,913 to 5,039 s each on 4 vCPUs (AMD EPYC, Intel Xeon).", "r²SCAN relaxation, 128 runs (160 atoms): 140 to 830 s each on 16 vCPUs (AMD EPYC, Intel Xeon).", "HSE06 single point, 4 runs (160 atoms): 437 to 638 s each on 16 vCPUs (AMD EPYC)."]}